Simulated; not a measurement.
{"material": "amorphous Sb₁₂Te₇₈S₁₀", "family": "selector and phase-change alloys", "design": {"base": "Te", "second": "S", "second_percent": 10, "third": "Sb", "third_percent": 12, "fourth": null, "fourth_percent": 0}, "nominal_atomic_percent": {"S": 10.0, "Sb": 12.0, "Te": 78.0}, "method": "A learned potential (a NEP) made 4 melts of about 100 atoms at 1400 K. The DFT code then cooled them on r²SCAN+rVV10's own forces, from 1200 to 300 K at 14 K/ps under 0.3 GPa, at Γ, with large-core PAW datasets, a cutoff of 300 eV, a smearing of 0.15 eV, steps of 7 fs and a loose convergence of the electrons. It then relaxed the atoms and the volume at 0 K, with its usual datasets. The load was chosen to bring six trial glasses near their measured densities when a learned potential cooled them. So fast a quench leaves more disorder than a real glass has, and the composition may really crystallise or unmix. The DFT code calculated the cells in r²SCAN+rVV10 at Γ, without spin. A cell counts as relaxed if no force is over 0.15 eV/Å. A learned potential proposes how the ions follow a strain or a field, and directions in which it slides are pinned. That can leave one cell's modulus a fifth too high. The moduli are Voigt's averages, an upper bound. Neighbours are counted within 0.4 Å of the sum of their covalent radii but not across four-membered rings, and their means are over the atoms. The mean bond length averages each kind of bond's median. The formation energy is from the elements' crystals, in the same build and at the same cutoff but on their own k-meshes, with no correction. The electrons' responses are plain r²SCAN's. ε∞ and the Born charges are by perturbation theory, on a shifted 2×2×2 mesh. The spectrum is the DFT code's, of independent electrons on a 2×2×2 mesh, with the empty bands raised by HSE06's shift. Tauc's line is fitted where α is 100,000 to 400,000 per cm. The index is at 1550 nm, from that spectrum alone. The index leaves out the defects' absorption, below the Tauc gap or under 0.25 eV in r²SCAN. From that cut up to the foot of the range of Tauc's fit, or to 0.2 eV above the cut if that is higher, ε₂ is capped by a curve of Tauc's form, (1 − cut/E)², which is scaled to meet the spectrum there, so that ε₂ falls to zero with no step. That shape is a choice. The index's standard error holds the cut and the cap still. A nearly gapless cell's index can be a fifth from the others'. In plain r²SCAN the mean gap of the cells is 0.60 eV at Γ, but 0.47 eV on the spectrum's mesh, so a gap at Γ can overstate a cell's band gap.", "check_against_measurements": "None of these values has been checked against measurements.", "density_g_per_cm3": {"mean": 5.396, "standard_error": 0.045, "cells": 4}, "youngs_modulus_gpa": null, "refractive_index": {"mean": 4.035, "standard_error": 0.088, "cells": 4}, "static_dielectric_constant": {"mean": 29.059, "standard_error": 3.143, "cells": 4}, "tauc_gap_ev": {"mean": 0.824, "standard_error": 0.029, "cells": 4}, "mean_coordination": {"mean": 2.26, "standard_error": 0.036, "cells": 4}, "mean_bond_length_angstrom": {"mean": 2.752, "standard_error": 0.006, "cells": 4}, "formation_energy_ev_per_atom": {"mean": 0.059, "standard_error": 0.001, "cells": 4}, "reuss_lower_bound_on_youngs_modulus_gpa": null, "neighbours": {"S": {"Sb": {"number": 1.425, "median_distance_angstrom": 2.477}, "Te": {"number": 0.625, "median_distance_angstrom": 2.446}}, "Sb": {"S": {"number": 1.188, "median_distance_angstrom": 2.477}, "Te": {"number": 1.979, "median_distance_angstrom": 2.865}}, "Te": {"S": {"number": 0.08, "median_distance_angstrom": 2.446}, "Sb": {"number": 0.304, "median_distance_angstrom": 2.865}, "Te": {"number": 1.763, "median_distance_angstrom": 2.798}}}, "spectrum": {"note": "Near and below the gap it includes the defect states that so fast a quench leaves. There one cell's transition can dominate, and so coarse a mesh can exaggerate it.", "photon_energy_ev": [0.3, 0.8, 1.3, 1.8, 2.3, 2.8, 3.3, 3.8], "epsilon_2": [0.0, 0.882, 5.998, 12.546, 16.553, 17.274, 15.211, 12.037]}, "each_cells_hse06_gap_between_levels_at_gamma_ev": [0.925, 1.07, 1.047, 0.58], "hse06_shift_of_the_spectrum_ev": 0.341, "each_cells_refractive_index": [4.288, 3.981, 3.928, 3.932], "notes_on_the_results": {"why_null": "Values of youngs_modulus_gpa and reuss_lower_bound_on_youngs_modulus_gpa that aren't known to be sound are left out.", "remarks": ["HSE06's highest filled and lowest empty levels at Γ may be a defect's.", "HSE06's shift is how much further apart it puts the six levels on each side of the gap, on average, than r²SCAN does.", "Tauc's line is fitted to the cells' mean r²SCAN spectrum of independent electrons, raised by HSE06's shift, where α is 100,000 to 400,000 cm⁻¹.", "The cells that have a spectrum have a mean density of 5.396 g/cm³.", "The index depends on the place and the shape of its cut. With a linear ramp from 0.2 eV below the cut to 0.2 eV above it, in place of the cap, it would be 4.047."]}, "run_times": ["melt and quench on a learned NEP in LAMMPS, and an anneal on PET-MAD-S 1.6, of which only 4 hot melts are used here, 6 runs (100 atoms): 1,013 to 1,319 s each on 4 vCPUs (AMD EPYC).", "r²SCAN+rVV10 dynamics in the DFT code, for one of a quench's four stages, 16 runs (100 atoms): 251 to 453 s each on one H100.", "r²SCAN+rVV10 relaxation, 4 runs (100 atoms): 82 to 187 s each on 8 vCPUs (AMD EPYC).", "r²SCAN optical spectrum and HSE06 levels in the DFT code, 4 runs (100 atoms): 116 to 534 s each on 16 vCPUs (AMD EPYC, Intel Xeon).", "r²SCAN+rVV10 elastic constants in the DFT code, with the ions' moves proposed by the learned potential PET-MAD-S 1.6, 4 runs (100 atoms): 186 to 901 s each on 16 vCPUs (AMD EPYC, Intel Xeon).", "r²SCAN response to a field in the DFT code, 4 runs (100 atoms): 24 to 41 s each on one H100.", "r²SCAN+rVV10 force constants in the DFT code, along moves proposed by the learned potential PET-MAD-S 1.6, 4 runs (100 atoms): 125 to 175 s each on 16 vCPUs (AMD EPYC)."]}